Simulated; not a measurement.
{"series": "Ions by the loss of X from GaX, in the gas", "what_changes": "the ligand X", "about": "These values are gathered from the members' own records, and the series may have further members that aren't given here. A pair of members is compared in the methods that have both. The methods disagree on it if two put it in opposite orders, each by more than any stated margin, and it's otherwise too close to tell if one is within that margin. Signs are counted likewise. A percentage is null where the mean size is within the margin. Agreement between methods doesn't show that they're right.", "quantities": [{"quantity": "the threshold at 0 K of dissociative attachment, with the electron on what is lost, in eV", "methods_and_checks": ["A threshold is the least energy that an electron has to bring for the parts at rest, with no barrier or resonance calculated, and a negative one means that the step gives out energy. Single points in PySCF, in a triple-zeta basis with diffuse functions (quadruple zeta for CCSD(T)), on ωB97X-D3(BJ) structures, with a shared spin–orbit shift and, unless the value is vertical, zero-point energy. A member may never have been made. Each ion has the lowest form that any start reached. Other isomers weren't searched for, and may lie lower. Thresholds of attachment aren't checked against measurements."], "members": [{"member": "e⁻ + GaCp → Ga + Cp⁻ (X = Cp)", "ωB97M-V": 1.82, "PBE0-D3(BJ)": 1.87, "r²SCAN-D4": 1.89, "B2GP-PLYP-D3(BJ)": 1.9, "CCSD(T)": 1.85}, {"member": "e⁻ + Ga(MeCp) → Ga + MeCp⁻ (X = MeCp, methylcyclopentadienyl)", "ωB97M-V": 1.89, "PBE0-D3(BJ)": 1.93, "r²SCAN-D4": 1.96, "B2GP-PLYP-D3(BJ)": 1.98, "CCSD(T)": 1.93}, {"member": "e⁻ + Ga(EtCp) → Ga + EtCp⁻ (X = EtCp, ethylcyclopentadienyl)", "ωB97M-V": 1.85, "PBE0-D3(BJ)": 1.88, "r²SCAN-D4": 1.9, "B2GP-PLYP-D3(BJ)": 1.94, "CCSD(T)": 1.88}, {"member": "e⁻ + Ga(C5Me5) → Ga + C5Me5⁻ (X = C5Me5, pentamethylcyclopentadienyl)", "ωB97M-V": 2.08, "PBE0-D3(BJ)": 2.1, "r²SCAN-D4": 2.12, "B2GP-PLYP-D3(BJ)": 2.23}, {"member": "e⁻ + Ga(allyl) → Ga + allyl⁻ (X = allyl, allyl)", "ωB97M-V": 1.76, "PBE0-D3(BJ)": 1.83, "r²SCAN-D4": 1.85, "B2GP-PLYP-D3(BJ)": 1.86, "CCSD(T)": 1.8}, {"member": "e⁻ + GaH → Ga + H⁻ (X = H)", "ωB97M-V": 2.03, "PBE0-D3(BJ)": 2.1, "r²SCAN-D4": 2.06, "B2GP-PLYP-D3(BJ)": 2.21, "CCSD(T)": 2.08}, {"member": "e⁻ + GaMe → Ga + CH3⁻ (X = Me)", "ωB97M-V": 2.62, "PBE0-D3(BJ)": 2.68, "r²SCAN-D4": 2.62, "B2GP-PLYP-D3(BJ)": 2.68, "CCSD(T)": 2.61}, {"member": "e⁻ + GaEt → Ga + C2H5⁻ (X = Et)", "ωB97M-V": 2.64, "PBE0-D3(BJ)": 2.71, "r²SCAN-D4": 2.65, "B2GP-PLYP-D3(BJ)": 2.74, "CCSD(T)": 2.66}, {"member": "e⁻ + Ga(iPr) → Ga + iPr⁻ (X = iPr, isopropyl)", "ωB97M-V": 2.5, "PBE0-D3(BJ)": 2.54, "r²SCAN-D4": 2.43, "B2GP-PLYP-D3(BJ)": 2.6, "CCSD(T)": 2.5}, {"member": "e⁻ + Ga(tBu) → Ga + tBu⁻ (X = tBu, tert-butyl)", "ωB97M-V": 2.26, "PBE0-D3(BJ)": 2.28, "r²SCAN-D4": 2.15, "B2GP-PLYP-D3(BJ)": 2.35, "CCSD(T)": 2.24}, {"member": "e⁻ + Ga(CF3) → Ga + CF3⁻ (X = CF3, trifluoromethyl)", "ωB97M-V": 1.0, "PBE0-D3(BJ)": 1.13, "r²SCAN-D4": 1.08, "B2GP-PLYP-D3(BJ)": 1.1, "CCSD(T)": 1.04}, {"member": "e⁻ + Ga(vinyl) → Ga + C2H3⁻ (X = vinyl, vinyl)", "ωB97M-V": 2.33, "PBE0-D3(BJ)": 2.43, "r²SCAN-D4": 2.39, "B2GP-PLYP-D3(BJ)": 2.48, "CCSD(T)": 2.38}, {"member": "e⁻ + Ga(SiH3) → Ga + SiH3⁻ (X = SiH3, silyl)", "ωB97M-V": 0.82, "PBE0-D3(BJ)": 0.92, "r²SCAN-D4": 0.86, "B2GP-PLYP-D3(BJ)": 1.02, "CCSD(T)": 0.87}, {"member": "e⁻ + GaF → Ga + F⁻ (X = F)", "ωB97M-V": 2.63, "PBE0-D3(BJ)": 2.61, "r²SCAN-D4": 2.7, "B2GP-PLYP-D3(BJ)": 2.63, "CCSD(T)": 2.65}, {"member": "e⁻ + GaCl → Ga + Cl⁻ (X = Cl)", "ωB97M-V": 1.17, "PBE0-D3(BJ)": 1.21, "r²SCAN-D4": 1.23, "B2GP-PLYP-D3(BJ)": 1.23, "CCSD(T)": 1.19}, {"member": "e⁻ + GaBr → Ga + Br⁻ (X = Br)", "ωB97M-V": 0.85, "PBE0-D3(BJ)": 0.91, "r²SCAN-D4": 0.92, "B2GP-PLYP-D3(BJ)": 0.95, "CCSD(T)": 0.85}, {"member": "e⁻ + GaI → Ga + I⁻ (X = I)", "ωB97M-V": 0.42, "PBE0-D3(BJ)": 0.52, "r²SCAN-D4": 0.51, "B2GP-PLYP-D3(BJ)": 0.6, "CCSD(T)": 0.43}, {"member": "e⁻ + Ga(NCO) → Ga + NCO⁻ (X = NCO, isocyanato)", "ωB97M-V": 1.11, "PBE0-D3(BJ)": 1.18, "r²SCAN-D4": 1.22, "B2GP-PLYP-D3(BJ)": 1.18, "CCSD(T)": 1.07}, {"member": "e⁻ + Ga(NH2) → Ga + NH2⁻ (X = NH2, amido)", "ωB97M-V": 2.99, "PBE0-D3(BJ)": 3.04, "r²SCAN-D4": 3.04, "B2GP-PLYP-D3(BJ)": 3.04, "CCSD(T)": 2.97}, {"member": "e⁻ + Ga(NHMe) → Ga + NHMe⁻ (X = NHMe, methylamido)", "ωB97M-V": 2.92, "PBE0-D3(BJ)": 2.96, "r²SCAN-D4": 2.96, "B2GP-PLYP-D3(BJ)": 3.03, "CCSD(T)": 2.95}, {"member": "e⁻ + Ga(NMe2) → Ga + NMe2⁻ (X = NMe2, dimethylamido)", "ωB97M-V": 2.6, "PBE0-D3(BJ)": 2.61, "r²SCAN-D4": 2.58, "B2GP-PLYP-D3(BJ)": 2.74, "CCSD(T)": 2.67}, {"member": "e⁻ + Ga(NEt2) → Ga + NEt2⁻ (X = NEt2, diethylamido)", "ωB97M-V": 2.38, "PBE0-D3(BJ)": 2.41, "r²SCAN-D4": 2.37, "B2GP-PLYP-D3(BJ)": 2.52, "CCSD(T)": 2.44}, {"member": "e⁻ + Ga(OH) → Ga + OH⁻ (X = OH, hydroxo)", "ωB97M-V": 2.95, "PBE0-D3(BJ)": 2.96, "r²SCAN-D4": 3.01, "B2GP-PLYP-D3(BJ)": 2.96, "CCSD(T)": 2.93}, {"member": "e⁻ + Ga(OMe) → Ga + OCH3⁻ (X = OMe, methoxo)", "ωB97M-V": 2.55, "PBE0-D3(BJ)": 2.52, "r²SCAN-D4": 2.56, "B2GP-PLYP-D3(BJ)": 2.65, "CCSD(T)": 2.6}, {"member": "e⁻ + Ga(OEt) → Ga + OEt⁻ (X = OEt, ethoxo)", "ωB97M-V": 2.44, "PBE0-D3(BJ)": 2.41, "r²SCAN-D4": 2.42, "B2GP-PLYP-D3(BJ)": 2.54, "CCSD(T)": 2.48}, {"member": "e⁻ + Ga(OiPr) → Ga + OiPr⁻ (X = OiPr, isopropoxo)", "ωB97M-V": 2.37, "PBE0-D3(BJ)": 2.36, "r²SCAN-D4": 2.35, "B2GP-PLYP-D3(BJ)": 2.48, "CCSD(T)": 2.41}, {"member": "e⁻ + Ga(OSiH3) → Ga + SiH3O⁻ (X = OSiH3, siloxo)", "ωB97M-V": 1.82, "PBE0-D3(BJ)": 1.81, "r²SCAN-D4": 1.82, "B2GP-PLYP-D3(BJ)": 1.95, "CCSD(T)": 1.85}, {"member": "e⁻ + Ga(SH) → Ga + SH⁻ (X = SH, sulfanyl)", "ωB97M-V": 1.27, "PBE0-D3(BJ)": 1.35, "r²SCAN-D4": 1.35, "B2GP-PLYP-D3(BJ)": 1.38, "CCSD(T)": 1.29}, {"member": "e⁻ + Ga(O2CH) → Ga + O2CH⁻ (X = O2CH, formato)", "ωB97M-V": 1.32, "PBE0-D3(BJ)": 1.28, "r²SCAN-D4": 1.33, "B2GP-PLYP-D3(BJ)": 1.34, "CCSD(T)": 1.32}, {"member": "e⁻ + Ga(OAc) → Ga + OAc⁻ (X = OAc, acetato)", "ωB97M-V": 1.52, "PBE0-D3(BJ)": 1.5, "r²SCAN-D4": 1.55, "B2GP-PLYP-D3(BJ)": 1.56, "CCSD(T)": 1.52}, {"member": "e⁻ + Ga(acac) → Ga + acac⁻ (X = acac, acetylacetonato)", "ωB97M-V": 1.57, "PBE0-D3(BJ)": 1.56, "r²SCAN-D4": 1.62, "B2GP-PLYP-D3(BJ)": 1.67, "CCSD(T)": 1.58}, {"member": "e⁻ + Ga(hfac) → Ga + hfac⁻ (X = hfac, hexafluoroacetylacetonato)", "ωB97M-V": 0.58, "PBE0-D3(BJ)": 0.57, "r²SCAN-D4": 0.59, "B2GP-PLYP-D3(BJ)": 0.66}, {"member": "e⁻ + Ga(Me-amd) → Ga + Me-amd⁻ (X = Me-amd, N,N'-dimethylacetamidinato)", "ωB97M-V": 1.93, "PBE0-D3(BJ)": 1.99, "r²SCAN-D4": 1.97, "B2GP-PLYP-D3(BJ)": 2.05, "CCSD(T)": 1.95}, {"member": "e⁻ + Ga(dmae) → Ga + dmae⁻ (X = dmae, 2-dimethylaminoethoxo)", "ωB97M-V": 2.65, "PBE0-D3(BJ)": 2.64, "r²SCAN-D4": 2.66, "B2GP-PLYP-D3(BJ)": 2.8, "CCSD(T)": 2.72}], "agreement": {"margin": 0.05, "all methods": {"on_each_member's_sign": {"agree": 34, "disagree": 0}, "on_each_pair's_order": {"agree": 518, "disagree": 5, "too_close_to_tell": 38}}, "PBE0-D3(BJ) against ωB97M-V": {"on_each_member's_sign": {"agree": 34, "disagree": 0}, "on_each_pair's_order": {"agree": 526, "disagree": 0, "too_close_to_tell": 35}, "mean_difference": 0.0341, "mean_absolute_difference_as_percent_of_the_mean_size": 2.3, "mean_absolute_difference_in_changes_between_members_as_percent_of_their_mean_size": 6.1}, "r²SCAN-D4 against ωB97M-V": {"on_each_member's_sign": {"agree": 34, "disagree": 0}, "on_each_pair's_order": {"agree": 526, "disagree": 0, "too_close_to_tell": 35}, "mean_difference": 0.0318, "mean_absolute_difference_as_percent_of_the_mean_size": 2.4, "mean_absolute_difference_in_changes_between_members_as_percent_of_their_mean_size": 6.2}, "B2GP-PLYP-D3(BJ) against ωB97M-V": {"on_each_member's_sign": {"agree": 34, "disagree": 0}, "on_each_pair's_order": {"agree": 527, "disagree": 0, "too_close_to_tell": 34}, "mean_difference": 0.1, "mean_absolute_difference_as_percent_of_the_mean_size": 5.2, "mean_absolute_difference_in_changes_between_members_as_percent_of_their_mean_size": 6.3}, "CCSD(T) against ωB97M-V": {"on_each_member's_sign": {"agree": 32, "disagree": 0}, "on_each_pair's_order": {"agree": 463, "disagree": 0, "too_close_to_tell": 33}, "mean_difference": 0.0228, "mean_absolute_difference_as_percent_of_the_mean_size": 1.5, "mean_absolute_difference_in_changes_between_members_as_percent_of_their_mean_size": 3.9}}}, {"quantity": "the threshold at 0 K of dissociative ionisation, in eV", "methods_and_checks": ["A threshold is the least energy that an electron has to bring for the parts at rest, with no barrier or resonance calculated, and a negative one means that the step gives out energy. Single points in PySCF, in a triple-zeta basis with diffuse functions (quadruple zeta for CCSD(T)), on ωB97X-D3(BJ) structures, with a shared spin–orbit shift and, unless the value is vertical, zero-point energy. A member may never have been made. Each ion has the lowest form that any start reached. Other isomers weren't searched for, and may lie lower. The check that follows covers only the members that are marked as within it. On 16 measured thresholds of dissociative ionisation (of halomethanes, three hydrides and three carbonyls), ωB97M-V is off by a mean of 0.25 eV (2.1%), which passes the limit of 3% that was set beforehand, as do its trends."], "members": [{"member": "e⁻ + GaCp → Ga⁺ + Cp + 2 e⁻ (X = Cp)", "ωB97M-V": 9.52, "PBE0-D3(BJ)": 9.63, "r²SCAN-D4": 9.74, "B2GP-PLYP-D3(BJ)": 9.68, "CCSD(T)": 9.64}, {"member": "e⁻ + Ga(MeCp) → Ga⁺ + MeCp + 2 e⁻ (X = MeCp, methylcyclopentadienyl)", "ωB97M-V": 9.41, "PBE0-D3(BJ)": 9.52, "r²SCAN-D4": 9.63, "B2GP-PLYP-D3(BJ)": 9.58, "CCSD(T)": 9.56}, {"member": "e⁻ + Ga(EtCp) → Ga⁺ + EtCp + 2 e⁻ (X = EtCp, ethylcyclopentadienyl)", "ωB97M-V": 9.43, "PBE0-D3(BJ)": 9.53, "r²SCAN-D4": 9.64, "B2GP-PLYP-D3(BJ)": 9.61, "CCSD(T)": 9.58}, {"member": "e⁻ + Ga(C5Me5) → Ga⁺ + C5Me5 + 2 e⁻ (X = C5Me5, pentamethylcyclopentadienyl)", "ωB97M-V": 9.25, "PBE0-D3(BJ)": 9.33, "r²SCAN-D4": 9.44, "B2GP-PLYP-D3(BJ)": 9.49}, {"member": "e⁻ + Ga(allyl) → Ga⁺ + allyl + 2 e⁻ (X = allyl, allyl)", "ωB97M-V": 8.16, "PBE0-D3(BJ)": 8.27, "r²SCAN-D4": 8.35, "B2GP-PLYP-D3(BJ)": 8.27, "CCSD(T)": 8.25}, {"member": "e⁻ + GaH → Ga⁺ + H + 2 e⁻ (X = H)", "ωB97M-V": 8.71, "PBE0-D3(BJ)": 8.72, "r²SCAN-D4": 8.9, "B2GP-PLYP-D3(BJ)": 8.66, "CCSD(T)": 8.78}, {"member": "e⁻ + GaMe → Ga⁺ + CH3 + 2 e⁻ (X = Me)", "ωB97M-V": 8.59, "PBE0-D3(BJ)": 8.64, "r²SCAN-D4": 8.66, "B2GP-PLYP-D3(BJ)": 8.58, "CCSD(T)": 8.64}, {"member": "e⁻ + GaEt → Ga⁺ + C2H5 + 2 e⁻ (X = Et)", "ωB97M-V": 8.31, "PBE0-D3(BJ)": 8.36, "r²SCAN-D4": 8.37, "B2GP-PLYP-D3(BJ)": 8.35, "CCSD(T)": 8.41}, {"member": "e⁻ + Ga(iPr) → Ga⁺ + iPr + 2 e⁻ (X = iPr, isopropyl)", "ωB97M-V": 8.12, "PBE0-D3(BJ)": 8.17, "r²SCAN-D4": 8.17, "B2GP-PLYP-D3(BJ)": 8.2, "CCSD(T)": 8.25}, {"member": "e⁻ + Ga(tBu) → Ga⁺ + tBu + 2 e⁻ (X = tBu, tert-butyl)", "ωB97M-V": 8.04, "PBE0-D3(BJ)": 8.07, "r²SCAN-D4": 8.08, "B2GP-PLYP-D3(BJ)": 8.15, "CCSD(T)": 8.2}, {"member": "e⁻ + Ga(CF3) → Ga⁺ + CF3 + 2 e⁻ (X = CF3, trifluoromethyl)", "ωB97M-V": 8.75, "PBE0-D3(BJ)": 8.67, "r²SCAN-D4": 8.74, "B2GP-PLYP-D3(BJ)": 8.7, "CCSD(T)": 8.78}, {"member": "e⁻ + Ga(vinyl) → Ga⁺ + C2H3 + 2 e⁻ (X = vinyl, vinyl)", "ωB97M-V": 8.95, "PBE0-D3(BJ)": 8.99, "r²SCAN-D4": 9.02, "B2GP-PLYP-D3(BJ)": 9.02, "CCSD(T)": 9.02}, {"member": "e⁻ + Ga(SiH3) → Ga⁺ + SiH3 + 2 e⁻ (X = SiH3, silyl)", "ωB97M-V": 8.18, "PBE0-D3(BJ)": 8.27, "r²SCAN-D4": 8.3, "B2GP-PLYP-D3(BJ)": 8.21, "CCSD(T)": 8.22}, {"member": "e⁻ + GaF → Ga⁺ + F + 2 e⁻ (X = F)", "ωB97M-V": 11.88, "PBE0-D3(BJ)": 11.87, "r²SCAN-D4": 12.15, "B2GP-PLYP-D3(BJ)": 11.93, "CCSD(T)": 11.97}, {"member": "e⁻ + GaCl → Ga⁺ + Cl + 2 e⁻ (X = Cl)", "ωB97M-V": 10.67, "PBE0-D3(BJ)": 10.77, "r²SCAN-D4": 10.96, "B2GP-PLYP-D3(BJ)": 10.69, "CCSD(T)": 10.69}, {"member": "e⁻ + GaBr → Ga⁺ + Br + 2 e⁻ (X = Br)", "ωB97M-V": 9.99, "PBE0-D3(BJ)": 10.21, "r²SCAN-D4": 10.41, "B2GP-PLYP-D3(BJ)": 10.13, "CCSD(T)": 10.09}, {"member": "e⁻ + GaI → Ga⁺ + I + 2 e⁻ (X = I)", "ωB97M-V": 9.26, "PBE0-D3(BJ)": 9.53, "r²SCAN-D4": 9.68, "B2GP-PLYP-D3(BJ)": 9.46, "CCSD(T)": 9.35}, {"member": "e⁻ + Ga(NCO) → Ga⁺ + NCO + 2 e⁻ (X = NCO, isocyanato)", "ωB97M-V": 10.51, "PBE0-D3(BJ)": 10.63, "r²SCAN-D4": 10.74, "B2GP-PLYP-D3(BJ)": 10.72, "CCSD(T)": 10.62}, {"member": "e⁻ + Ga(NH2) → Ga⁺ + NH2 + 2 e⁻ (X = NH2, amido)", "ωB97M-V": 9.58, "PBE0-D3(BJ)": 9.61, "r²SCAN-D4": 9.73, "B2GP-PLYP-D3(BJ)": 9.63, "CCSD(T)": 9.67}, {"member": "e⁻ + Ga(NHMe) → Ga⁺ + NHMe + 2 e⁻ (X = NHMe, methylamido)", "ωB97M-V": 9.22, "PBE0-D3(BJ)": 9.27, "r²SCAN-D4": 9.37, "B2GP-PLYP-D3(BJ)": 9.34, "CCSD(T)": 9.36}, {"member": "e⁻ + Ga(NMe2) → Ga⁺ + NMe2 + 2 e⁻ (X = NMe2, dimethylamido)", "ωB97M-V": 8.98, "PBE0-D3(BJ)": 9.04, "r²SCAN-D4": 9.14, "B2GP-PLYP-D3(BJ)": 9.15, "CCSD(T)": 9.16}, {"member": "e⁻ + Ga(NEt2) → Ga⁺ + NEt2 + 2 e⁻ (X = NEt2, diethylamido)", "ωB97M-V": 8.95, "PBE0-D3(BJ)": 9.02, "r²SCAN-D4": 9.13, "B2GP-PLYP-D3(BJ)": 9.14, "CCSD(T)": 9.15}, {"member": "e⁻ + Ga(OH) → Ga⁺ + OH + 2 e⁻ (X = OH, hydroxo)", "ωB97M-V": 10.57, "PBE0-D3(BJ)": 10.58, "r²SCAN-D4": 10.78, "B2GP-PLYP-D3(BJ)": 10.65, "CCSD(T)": 10.68}, {"member": "e⁻ + Ga(OMe) → Ga⁺ + OCH3 + 2 e⁻ (X = OMe, methoxo)", "ωB97M-V": 9.93, "PBE0-D3(BJ)": 9.93, "r²SCAN-D4": 10.11, "B2GP-PLYP-D3(BJ)": 10.1, "CCSD(T)": 10.12}, {"member": "e⁻ + Ga(OEt) → Ga⁺ + OEt + 2 e⁻ (X = OEt, ethoxo)", "note": "OEt keeps 1 imaginary mode, of up to 64i cm⁻¹, which pushing the atoms that way didn't remove.", "ωB97M-V": 9.9, "PBE0-D3(BJ)": 9.91, "r²SCAN-D4": 10.08, "B2GP-PLYP-D3(BJ)": 10.09, "CCSD(T)": 10.11}, {"member": "e⁻ + Ga(OiPr) → Ga⁺ + OiPr + 2 e⁻ (X = OiPr, isopropoxo)", "ωB97M-V": 10.01, "PBE0-D3(BJ)": 10.02, "r²SCAN-D4": 10.19, "B2GP-PLYP-D3(BJ)": 10.2, "CCSD(T)": 10.21}, {"member": "e⁻ + Ga(OSiH3) → Ga⁺ + SiH3O + 2 e⁻ (X = OSiH3, siloxo)", "ωB97M-V": 10.9, "PBE0-D3(BJ)": 10.9, "r²SCAN-D4": 11.06, "B2GP-PLYP-D3(BJ)": 11.1, "CCSD(T)": 11.09}, {"member": "e⁻ + Ga(SH) → Ga⁺ + SH + 2 e⁻ (X = SH, sulfanyl)", "ωB97M-V": 9.45, "PBE0-D3(BJ)": 9.58, "r²SCAN-D4": 9.72, "B2GP-PLYP-D3(BJ)": 9.51, "CCSD(T)": 9.51}, {"member": "e⁻ + Ga(O2CH) → Ga⁺ + O2CH + 2 e⁻ (X = O2CH, formato)", "ωB97M-V": 10.73, "PBE0-D3(BJ)": 10.65, "r²SCAN-D4": 10.7, "B2GP-PLYP-D3(BJ)": 10.9, "CCSD(T)": 10.87}, {"member": "e⁻ + Ga(OAc) → Ga⁺ + OAc + 2 e⁻ (X = OAc, acetato)", "ωB97M-V": 10.67, "PBE0-D3(BJ)": 10.55, "r²SCAN-D4": 10.58, "B2GP-PLYP-D3(BJ)": 10.66, "CCSD(T)": 10.74}, {"member": "e⁻ + Ga(acac) → Ga⁺ + acac + 2 e⁻ (X = acac, acetylacetonato)", "ωB97M-V": 10.2, "PBE0-D3(BJ)": 10.29, "r²SCAN-D4": 10.49, "B2GP-PLYP-D3(BJ)": 10.43, "CCSD(T)": 10.3}, {"member": "e⁻ + Ga(hfac) → Ga⁺ + hfac + 2 e⁻ (X = hfac, hexafluoroacetylacetonato)", "ωB97M-V": 10.49, "PBE0-D3(BJ)": 10.59, "r²SCAN-D4": 10.77, "B2GP-PLYP-D3(BJ)": 10.78}, {"member": "e⁻ + Ga(Me-amd) → Ga⁺ + Me-amd + 2 e⁻ (X = Me-amd, N,N'-dimethylacetamidinato)", "ωB97M-V": 9.52, "PBE0-D3(BJ)": 9.6, "r²SCAN-D4": 9.7, "B2GP-PLYP-D3(BJ)": 9.77, "CCSD(T)": 9.68}, {"member": "e⁻ + Ga(dmae) → Ga⁺ + dmae + 2 e⁻ (X = dmae, 2-dimethylaminoethoxo)", "ωB97M-V": 10.3, "PBE0-D3(BJ)": 10.24, "r²SCAN-D4": 10.32, "B2GP-PLYP-D3(BJ)": 10.57, "CCSD(T)": 10.53}], "agreement": {"margin": 0.05, "all methods": {"on_each_member's_sign": {"agree": 34, "disagree": 0}, "on_each_pair's_order": {"agree": 509, "disagree": 15, "too_close_to_tell": 37}}, "PBE0-D3(BJ) against ωB97M-V": {"on_each_member's_sign": {"agree": 34, "disagree": 0}, "on_each_pair's_order": {"agree": 526, "disagree": 2, "too_close_to_tell": 33}, "mean_difference": 0.0538, "mean_absolute_difference_as_percent_of_the_mean_size": 0.8, "mean_absolute_difference_in_changes_between_members_as_percent_of_their_mean_size": 7.9}, "r²SCAN-D4 against ωB97M-V": {"on_each_member's_sign": {"agree": 34, "disagree": 0}, "on_each_pair's_order": {"agree": 522, "disagree": 8, "too_close_to_tell": 31}, "mean_difference": 0.168, "mean_absolute_difference_as_percent_of_the_mean_size": 1.8, "mean_absolute_difference_in_changes_between_members_as_percent_of_their_mean_size": 11.8}, "B2GP-PLYP-D3(BJ) against ωB97M-V": {"on_each_member's_sign": {"agree": 34, "disagree": 0}, "on_each_pair's_order": {"agree": 526, "disagree": 6, "too_close_to_tell": 29}, "mean_difference": 0.127, "mean_absolute_difference_as_percent_of_the_mean_size": 1.4, "mean_absolute_difference_in_changes_between_members_as_percent_of_their_mean_size": 9.9}, "CCSD(T) against ωB97M-V": {"on_each_member's_sign": {"agree": 32, "disagree": 0}, "on_each_pair's_order": {"agree": 473, "disagree": 0, "too_close_to_tell": 23}, "mean_difference": 0.12, "mean_absolute_difference_as_percent_of_the_mean_size": 1.3, "mean_absolute_difference_in_changes_between_members_as_percent_of_their_mean_size": 6.0}}}, {"quantity": "the threshold at 0 K of dissociative attachment, with the electron on what remains, in eV", "methods_and_checks": ["A threshold is the least energy that an electron has to bring for the parts at rest, with no barrier or resonance calculated, and a negative one means that the step gives out energy. Single points in PySCF, in a triple-zeta basis with diffuse functions (quadruple zeta for CCSD(T)), on ωB97X-D3(BJ) structures, with a shared spin–orbit shift and, unless the value is vertical, zero-point energy. A member may never have been made. Each ion has the lowest form that any start reached. Other isomers weren't searched for, and may lie lower. Thresholds of attachment aren't checked against measurements."], "members": [{"member": "e⁻ + GaCp → Ga⁻ + Cp (X = Cp)", "note": "One determinant may give only part of the spin–orbit lowering of the free Ga⁻, so thresholds that produce it may be too high.", "ωB97M-V": 3.43, "PBE0-D3(BJ)": 3.27, "r²SCAN-D4": 3.16, "B2GP-PLYP-D3(BJ)": 3.56, "CCSD(T)": 3.41}, {"member": "e⁻ + Ga(MeCp) → Ga⁻ + MeCp (X = MeCp, methylcyclopentadienyl)", "note": "One determinant may give only part of the spin–orbit lowering of the free Ga⁻, so thresholds that produce it may be too high.", "ωB97M-V": 3.32, "PBE0-D3(BJ)": 3.15, "r²SCAN-D4": 3.04, "B2GP-PLYP-D3(BJ)": 3.46, "CCSD(T)": 3.33}, {"member": "e⁻ + Ga(EtCp) → Ga⁻ + EtCp (X = EtCp, ethylcyclopentadienyl)", "note": "One determinant may give only part of the spin–orbit lowering of the free Ga⁻, so thresholds that produce it may be too high.", "ωB97M-V": 3.34, "PBE0-D3(BJ)": 3.16, "r²SCAN-D4": 3.06, "B2GP-PLYP-D3(BJ)": 3.49, "CCSD(T)": 3.35}, {"member": "e⁻ + Ga(C5Me5) → Ga⁻ + C5Me5 (X = C5Me5, pentamethylcyclopentadienyl)", "note": "One determinant may give only part of the spin–orbit lowering of the free Ga⁻, so thresholds that produce it may be too high.", "ωB97M-V": 3.16, "PBE0-D3(BJ)": 2.96, "r²SCAN-D4": 2.86, "B2GP-PLYP-D3(BJ)": 3.37}, {"member": "e⁻ + Ga(allyl) → Ga⁻ + allyl (X = allyl, allyl)", "note": "One determinant may give only part of the spin–orbit lowering of the free Ga⁻, so thresholds that produce it may be too high.", "ωB97M-V": 2.07, "PBE0-D3(BJ)": 1.9, "r²SCAN-D4": 1.76, "B2GP-PLYP-D3(BJ)": 2.15, "CCSD(T)": 2.02}, {"member": "e⁻ + GaH → Ga⁻ + H (X = H)", "note": "One determinant may give only part of the spin–orbit lowering of the free Ga⁻, so thresholds that produce it may be too high.", "ωB97M-V": 2.62, "PBE0-D3(BJ)": 2.35, "r²SCAN-D4": 2.32, "B2GP-PLYP-D3(BJ)": 2.54, "CCSD(T)": 2.55}, {"member": "e⁻ + GaMe → Ga⁻ + CH3 (X = Me)", "note": "One determinant may give only part of the spin–orbit lowering of the free Ga⁻, so thresholds that produce it may be too high.", "ωB97M-V": 2.49, "PBE0-D3(BJ)": 2.27, "r²SCAN-D4": 2.07, "B2GP-PLYP-D3(BJ)": 2.46, "CCSD(T)": 2.41}, {"member": "e⁻ + GaEt → Ga⁻ + C2H5 (X = Et)", "note": "One determinant may give only part of the spin–orbit lowering of the free Ga⁻, so thresholds that produce it may be too high.", "ωB97M-V": 2.22, "PBE0-D3(BJ)": 1.99, "r²SCAN-D4": 1.79, "B2GP-PLYP-D3(BJ)": 2.23, "CCSD(T)": 2.18}, {"member": "e⁻ + Ga(iPr) → Ga⁻ + iPr (X = iPr, isopropyl)", "note": "One determinant may give only part of the spin–orbit lowering of the free Ga⁻, so thresholds that produce it may be too high.", "ωB97M-V": 2.03, "PBE0-D3(BJ)": 1.8, "r²SCAN-D4": 1.59, "B2GP-PLYP-D3(BJ)": 2.08, "CCSD(T)": 2.02}, {"member": "e⁻ + Ga(tBu) → Ga⁻ + tBu (X = tBu, tert-butyl)", "note": "One determinant may give only part of the spin–orbit lowering of the free Ga⁻, so thresholds that produce it may be too high.", "ωB97M-V": 1.95, "PBE0-D3(BJ)": 1.7, "r²SCAN-D4": 1.5, "B2GP-PLYP-D3(BJ)": 2.03, "CCSD(T)": 1.98}, {"member": "e⁻ + Ga(CF3) → Ga⁻ + CF3 (X = CF3, trifluoromethyl)", "note": "One determinant may give only part of the spin–orbit lowering of the free Ga⁻, so thresholds that produce it may be too high.", "ωB97M-V": 2.66, "PBE0-D3(BJ)": 2.3, "r²SCAN-D4": 2.16, "B2GP-PLYP-D3(BJ)": 2.58, "CCSD(T)": 2.55}, {"member": "e⁻ + Ga(vinyl) → Ga⁻ + C2H3 (X = vinyl, vinyl)", "note": "One determinant may give only part of the spin–orbit lowering of the free Ga⁻, so thresholds that produce it may be too high.", "ωB97M-V": 2.86, "PBE0-D3(BJ)": 2.62, "r²SCAN-D4": 2.43, "B2GP-PLYP-D3(BJ)": 2.9, "CCSD(T)": 2.79}, {"member": "e⁻ + Ga(SiH3) → Ga⁻ + SiH3 (X = SiH3, silyl)", "note": "One determinant may give only part of the spin–orbit lowering of the free Ga⁻, so thresholds that produce it may be too high.", "ωB97M-V": 2.09, "PBE0-D3(BJ)": 1.91, "r²SCAN-D4": 1.71, "B2GP-PLYP-D3(BJ)": 2.09, "CCSD(T)": 1.99}, {"member": "e⁻ + GaF → Ga⁻ + F (X = F)", "note": "One determinant may give only part of the spin–orbit lowering of the free Ga⁻, so thresholds that produce it may be too high.", "ωB97M-V": 5.79, "PBE0-D3(BJ)": 5.5, "r²SCAN-D4": 5.57, "B2GP-PLYP-D3(BJ)": 5.81, "CCSD(T)": 5.74}, {"member": "e⁻ + GaCl → Ga⁻ + Cl (X = Cl)", "note": "One determinant may give only part of the spin–orbit lowering of the free Ga⁻, so thresholds that produce it may be too high.", "ωB97M-V": 4.58, "PBE0-D3(BJ)": 4.4, "r²SCAN-D4": 4.38, "B2GP-PLYP-D3(BJ)": 4.57, "CCSD(T)": 4.46}, {"member": "e⁻ + GaBr → Ga⁻ + Br (X = Br)", "note": "One determinant may give only part of the spin–orbit lowering of the free Ga⁻, so thresholds that produce it may be too high.", "ωB97M-V": 3.9, "PBE0-D3(BJ)": 3.84, "r²SCAN-D4": 3.83, "B2GP-PLYP-D3(BJ)": 4.01, "CCSD(T)": 3.86}, {"member": "e⁻ + GaI → Ga⁻ + I (X = I)", "note": "One determinant may give only part of the spin–orbit lowering of the free Ga⁻, so thresholds that produce it may be too high.", "ωB97M-V": 3.17, "PBE0-D3(BJ)": 3.16, "r²SCAN-D4": 3.09, "B2GP-PLYP-D3(BJ)": 3.34, "CCSD(T)": 3.12}, {"member": "e⁻ + Ga(NCO) → Ga⁻ + NCO (X = NCO, isocyanato)", "note": "One determinant may give only part of the spin–orbit lowering of the free Ga⁻, so thresholds that produce it may be too high.", "ωB97M-V": 4.42, "PBE0-D3(BJ)": 4.26, "r²SCAN-D4": 4.15, "B2GP-PLYP-D3(BJ)": 4.6, "CCSD(T)": 4.4}, {"member": "e⁻ + Ga(NH2) → Ga⁻ + NH2 (X = NH2, amido)", "note": "One determinant may give only part of the spin–orbit lowering of the free Ga⁻, so thresholds that produce it may be too high.", "ωB97M-V": 3.49, "PBE0-D3(BJ)": 3.24, "r²SCAN-D4": 3.15, "B2GP-PLYP-D3(BJ)": 3.51, "CCSD(T)": 3.44}, {"member": "e⁻ + Ga(NHMe) → Ga⁻ + NHMe (X = NHMe, methylamido)", "note": "One determinant may give only part of the spin–orbit lowering of the free Ga⁻, so thresholds that produce it may be too high.", "ωB97M-V": 3.13, "PBE0-D3(BJ)": 2.9, "r²SCAN-D4": 2.79, "B2GP-PLYP-D3(BJ)": 3.22, "CCSD(T)": 3.14}, {"member": "e⁻ + Ga(NMe2) → Ga⁻ + NMe2 (X = NMe2, dimethylamido)", "note": "One determinant may give only part of the spin–orbit lowering of the free Ga⁻, so thresholds that produce it may be too high.", "ωB97M-V": 2.89, "PBE0-D3(BJ)": 2.67, "r²SCAN-D4": 2.56, "B2GP-PLYP-D3(BJ)": 3.03, "CCSD(T)": 2.93}, {"member": "e⁻ + Ga(NEt2) → Ga⁻ + NEt2 (X = NEt2, diethylamido)", "note": "One determinant may give only part of the spin–orbit lowering of the free Ga⁻, so thresholds that produce it may be too high.", "ωB97M-V": 2.86, "PBE0-D3(BJ)": 2.65, "r²SCAN-D4": 2.55, "B2GP-PLYP-D3(BJ)": 3.02, "CCSD(T)": 2.92}, {"member": "e⁻ + Ga(OH) → Ga⁻ + OH (X = OH, hydroxo)", "note": "One determinant may give only part of the spin–orbit lowering of the free Ga⁻, so thresholds that produce it may be too high.", "ωB97M-V": 4.48, "PBE0-D3(BJ)": 4.21, "r²SCAN-D4": 4.2, "B2GP-PLYP-D3(BJ)": 4.53, "CCSD(T)": 4.46}, {"member": "e⁻ + Ga(OMe) → Ga⁻ + OCH3 (X = OMe, methoxo)", "note": "One determinant may give only part of the spin–orbit lowering of the free Ga⁻, so thresholds that produce it may be too high.", "ωB97M-V": 3.84, "PBE0-D3(BJ)": 3.56, "r²SCAN-D4": 3.53, "B2GP-PLYP-D3(BJ)": 3.98, "CCSD(T)": 3.89}, {"member": "e⁻ + Ga(OEt) → Ga⁻ + OEt (X = OEt, ethoxo)", "note": "One determinant may give only part of the spin–orbit lowering of the free Ga⁻, so thresholds that produce it may be too high. OEt keeps 1 imaginary mode, of up to 64i cm⁻¹, which pushing the atoms that way didn't remove.", "ωB97M-V": 3.81, "PBE0-D3(BJ)": 3.54, "r²SCAN-D4": 3.5, "B2GP-PLYP-D3(BJ)": 3.97, "CCSD(T)": 3.88}, {"member": "e⁻ + Ga(OiPr) → Ga⁻ + OiPr (X = OiPr, isopropoxo)", "note": "One determinant may give only part of the spin–orbit lowering of the free Ga⁻, so thresholds that produce it may be too high.", "ωB97M-V": 3.92, "PBE0-D3(BJ)": 3.65, "r²SCAN-D4": 3.61, "B2GP-PLYP-D3(BJ)": 4.08, "CCSD(T)": 3.98}, {"member": "e⁻ + Ga(OSiH3) → Ga⁻ + SiH3O (X = OSiH3, siloxo)", "note": "One determinant may give only part of the spin–orbit lowering of the free Ga⁻, so thresholds that produce it may be too high.", "ωB97M-V": 4.81, "PBE0-D3(BJ)": 4.53, "r²SCAN-D4": 4.48, "B2GP-PLYP-D3(BJ)": 4.98, "CCSD(T)": 4.86}, {"member": "e⁻ + Ga(SH) → Ga⁻ + SH (X = SH, sulfanyl)", "note": "One determinant may give only part of the spin–orbit lowering of the free Ga⁻, so thresholds that produce it may be too high.", "ωB97M-V": 3.36, "PBE0-D3(BJ)": 3.21, "r²SCAN-D4": 3.14, "B2GP-PLYP-D3(BJ)": 3.39, "CCSD(T)": 3.28}, {"member": "e⁻ + Ga(O2CH) → Ga⁻ + O2CH (X = O2CH, formato)", "note": "One determinant may give only part of the spin–orbit lowering of the free Ga⁻, so thresholds that produce it may be too high.", "ωB97M-V": 4.64, "PBE0-D3(BJ)": 4.28, "r²SCAN-D4": 4.11, "B2GP-PLYP-D3(BJ)": 4.78, "CCSD(T)": 4.64}, {"member": "e⁻ + Ga(OAc) → Ga⁻ + OAc (X = OAc, acetato)", "note": "One determinant may give only part of the spin–orbit lowering of the free Ga⁻, so thresholds that produce it may be too high.", "ωB97M-V": 4.58, "PBE0-D3(BJ)": 4.18, "r²SCAN-D4": 4.0, "B2GP-PLYP-D3(BJ)": 4.54, "CCSD(T)": 4.51}, {"member": "e⁻ + Ga(acac) → Ga⁻ + acac (X = acac, acetylacetonato)", "note": "One determinant may give only part of the spin–orbit lowering of the free Ga⁻, so thresholds that produce it may be too high.", "ωB97M-V": 4.11, "PBE0-D3(BJ)": 3.92, "r²SCAN-D4": 3.9, "B2GP-PLYP-D3(BJ)": 4.31, "CCSD(T)": 4.07}, {"member": "e⁻ + Ga(hfac) → Ga⁻ + hfac (X = hfac, hexafluoroacetylacetonato)", "note": "One determinant may give only part of the spin–orbit lowering of the free Ga⁻, so thresholds that produce it may be too high.", "ωB97M-V": 4.4, "PBE0-D3(BJ)": 4.22, "r²SCAN-D4": 4.19, "B2GP-PLYP-D3(BJ)": 4.66}, {"member": "e⁻ + Ga(Me-amd) → Ga⁻ + Me-amd (X = Me-amd, N,N'-dimethylacetamidinato)", "note": "One determinant may give only part of the spin–orbit lowering of the free Ga⁻, so thresholds that produce it may be too high.", "ωB97M-V": 3.43, "PBE0-D3(BJ)": 3.23, "r²SCAN-D4": 3.11, "B2GP-PLYP-D3(BJ)": 3.65, "CCSD(T)": 3.45}, {"member": "e⁻ + Ga(dmae) → Ga⁻ + dmae (X = dmae, 2-dimethylaminoethoxo)", "note": "One determinant may give only part of the spin–orbit lowering of the free Ga⁻, so thresholds that produce it may be too high.", "ωB97M-V": 4.21, "PBE0-D3(BJ)": 3.87, "r²SCAN-D4": 3.74, "B2GP-PLYP-D3(BJ)": 4.45, "CCSD(T)": 4.31}], "agreement": {"margin": 0.05, "all methods": {"on_each_member's_sign": {"agree": 34, "disagree": 0}, "on_each_pair's_order": {"agree": 509, "disagree": 15, "too_close_to_tell": 37}}, "PBE0-D3(BJ) against ωB97M-V": {"on_each_member's_sign": {"agree": 34, "disagree": 0}, "on_each_pair's_order": {"agree": 527, "disagree": 2, "too_close_to_tell": 32}, "mean_difference": -0.225, "mean_absolute_difference_as_percent_of_the_mean_size": 6.5, "mean_absolute_difference_in_changes_between_members_as_percent_of_their_mean_size": 8.0}, "r²SCAN-D4 against ωB97M-V": {"on_each_member's_sign": {"agree": 34, "disagree": 0}, "on_each_pair's_order": {"agree": 522, "disagree": 8, "too_close_to_tell": 31}, "mean_difference": -0.324, "mean_absolute_difference_as_percent_of_the_mean_size": 9.3, "mean_absolute_difference_in_changes_between_members_as_percent_of_their_mean_size": 11.7}, "B2GP-PLYP-D3(BJ) against ωB97M-V": {"on_each_member's_sign": {"agree": 34, "disagree": 0}, "on_each_pair's_order": {"agree": 526, "disagree": 6, "too_close_to_tell": 29}, "mean_difference": 0.0974, "mean_absolute_difference_as_percent_of_the_mean_size": 3.2, "mean_absolute_difference_in_changes_between_members_as_percent_of_their_mean_size": 9.8}, "CCSD(T) against ωB97M-V": {"on_each_member's_sign": {"agree": 32, "disagree": 0}, "on_each_pair's_order": {"agree": 472, "disagree": 0, "too_close_to_tell": 24}, "mean_difference": -0.0181, "mean_absolute_difference_as_percent_of_the_mean_size": 1.4, "mean_absolute_difference_in_changes_between_members_as_percent_of_their_mean_size": 6.0}}}]}